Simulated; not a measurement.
{"formula": "Sr2InSn2", "space_group": "C2/m", "property": "Mössbauer parameters", "of": {"nucleus": "119Sn"}, "method": {"name": "r²SCAN", "program": "dft", "known_error": "In our tests its isomer shifts missed 27 measured ones by 0.12 mm/s on average, and its splittings were typically a quarter off, and too large for tin(II)."}, "notes": ["The parameters are for atoms at rest. Velocities are for the γ ray of 23.87 keV. The splitting has the sign of eQVzz, for the excited level's tabulated quadrupole moment Q of −132 mb (Stone, IAEA, INDC(NDS)-0833, 2021). A site's number counts its element's sites in the structure's order.", "The isomer shift is against CaSnO₃ or SnO₂, from the density at the nucleus by a straight line that is fitted to the measured shifts of 27 sites. How well it ranks similar crystals hasn't been tested.", "Spin–orbit coupling is left out, which can move the gradients at and beside In and Sn. In our tests it moved some heavy elements' by next to nothing, and Bi's in Bi₂Se₃ by over half."], "values": {"sites": {"Sn1": {"isomer_shift_mm_per_s": 2.19, "quadrupole_splitting_mm_per_s": 0.65, "Vzz_1e21_V_per_m2": -7.85, "asymmetry": 0.19, "Vzz_axis": "towards a neighbouring In"}, "Sn2": {"isomer_shift_mm_per_s": 2.01, "quadrupole_splitting_mm_per_s": 1.75, "Vzz_1e21_V_per_m2": -20.4, "asymmetry": 0.46, "Vzz_axis": "along b"}}, "mean_isomer_shift_mm_per_s": 2.1}, "structure": {"cell": {"a": 12.509, "b": 4.944, "c": 11.664, "beta": 116.14}, "sites": [["Sr", "4i", 0.0054, 0, 0.1732], ["Sr", "4i", 0.178, 0, 0.6051], ["In", "4i", 0.3045, 0, 0.1533], ["Sn", "4i", 0.3471, 0, 0.9214], ["Sn", "4i", 0.4638, 0, 0.6071]], "relaxed_in": "r²SCAN", "starting_structure": "a calculated one from the Alexandria database"}, "ground_state": {"method": "r²SCAN", "program": "dft", "energy_above_hull_meV_per_atom": 43, "magnetic_order": "none"}, "notes_on_the_results": {"notes": ["By Löwdin's projections, Sn1's valence shell holds 1.36 s and 2.81 p electrons, of which the p orbital along the axis of Vzz holds 0.99 electrons, and the two across it 0.91 each on average; Sn2's valence shell holds 1.34 s and 3.00 p electrons, of which the p orbital along the axis of Vzz holds 1.19 electrons, and the two across it 0.90 each on average. These counts move charge from anions to cations, so they compare only between sites with like neighbours, and to about 0.03 electron. In our tests such counts followed large changes of a gradient, but not always those of about 10%. In a few test crystals an s electron was worth about +3.6 mm/s of shift, and a p electron −0.4."]}, "run_times": {"this_property": ["r²SCAN single point with electric field gradients, 2 runs (10 atoms): 21 s (675 k-points) and 35 s (1,512 k-points) on 16 vCPUs (AMD EPYC).", "r²SCAN single point (10 atoms, 288 k-points): 12 s on 16 vCPUs (AMD EPYC).", "Together these used 18 vCPU-minutes."]}}